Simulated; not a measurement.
{"formula": "LaMg3P3", "space_group": "P6_3/mmc", "property": "orbital make-up of the electronic states", "method": {"name": "r²SCAN, with Löwdin's projections of the states", "program": "our DFT code", "known_error": "In our tests on 61 crystals, our DFT code and VASP agreed within 0.05 eV on a centre and 1 point on a share nine times in ten, but another choice of orbitals often changes a share by 10 to 60% of itself, and typically moves a centre by 0.1 eV, or by 0.3 for an early metal's d and 0.7 for a metal's p."}, "notes": ["Our DFT code projects the states on free atoms' orbitals, made orthogonal by Löwdin's method, and our own script averages over energy, so counts and shares are approximate.", "A shell's centre is the mean energy of the middle 80% of its filled states, over all its element's atoms, and its marks are the means around their 10% and 90% points. Its count includes its share of the bonds, so a formally empty shell has one too.", "Energies are from the valence-band top, and states are counted down to −12 eV, or −17 for La 5d and P 3p. A shell may have gaps between its marks, so its centre is a mean and needn't be a level. Weight in a distant band can pull a mark far out, and the centre too.", "The shares of the highest filled and the lowest empty state are means over any states that are degenerate with them. Those within 0.3 eV can differ, since a flatter band nearby can outweigh that state.", "The rest of the states lies in shells that aren't named, such as most elements' outer s, or in no orbital, as between the atoms. Most metals' empty p shells aren't projected on, so their neighbours' counts and shares take in part of that weight.", "The d shell of La is wide enough to take in part of the neighbours' states, so its weight in the filled states can be too high.", "The f shell of La is empty in the free atom, so its count is mixed in from other states, and its weight in the filled states depends much on the projection.", "The remaining notes are on the crystal's structure and ground state.", "The gap in r²SCAN is typically 20 to 30% too narrow, by our tests."], "structure": {"cell": {"a": 4.254, "c": 21.065}, "sites": [["La", "2a", 0, 0, 0], ["Mg", "2c", "1/3", "2/3", 0.25], ["Mg", "4f", "1/3", "2/3", 0.6322], ["P", "2d", "1/3", "2/3", 0.75], ["P", "4f", "1/3", "2/3", 0.0834]], "relaxed_in": "r²SCAN", "starting_structure": "a calculated one, made by putting other elements into a structure from the Materials Project or the Crystallography Open Database and relaxing it with the learned potential PET-OMat"}, "values": {"filled_shells": {"La 5d": {"electrons_per_atom": 2.0, "centre_eV": null, "lower_mark_eV": null, "upper_mark_eV": -1.0}, "La 4f": {"electrons_per_atom": 0.2, "centre_eV": -1.14, "lower_mark_eV": -4.1, "upper_mark_eV": -0.3}, "P 3p": {"electrons_per_atom": 4.7, "centre_eV": -1.64, "lower_mark_eV": -3.2, "upper_mark_eV": -0.5}}, "shares_within_0.3_eV_of_the_valence_band_top_percent": {"P 3p": 92, "La 4f": 3, "La 5d": 1, "the rest": 4}, "shares_within_0.3_eV_of_the_conduction_band_bottom_percent": {"La 5d": 68, "P 3p": 15, "La 4f": 2, "the rest": 15}, "shares_of_the_highest_filled_state_percent": {"P 3p": 95, "La 4f": 2, "the rest": 3}, "shares_of_the_lowest_empty_state_percent": {"La 5d": 71, "P 3p": 12, "the rest": 17}}, "ground_state": {"method": "r²SCAN", "program": "our DFT code", "energy_above_hull_meV_per_atom": 19, "magnetic_order": "none"}, "notes_on_the_results": {"notes": ["Part of La 5d lies far down, among the s bands, which pull its lower mark down to −9.1 eV, and can pull its centre too, which comes out at −2.74 eV, so neither is given as a value."]}, "run_times": {"this_property": ["Our DFT code, r²SCAN single point with density of states (14 atoms, 147 k-points, 675-point k-mesh for the density of states): 11 s on 16 vCPUs (AMD EPYC)."]}}